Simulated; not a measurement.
{"formula": "C16H13NO5", "space_group": "P-1", "property": "orbital make-up of the electronic states", "method": {"name": "r²SCAN+rVV10, with Löwdin's projections of the states", "program": "our DFT code", "known_error": "In our tests on 61 crystals, our DFT code and VASP agreed within 0.05 eV on a centre and 1 point on a share nine times in ten, but another choice of orbitals often changes a share by 10 to 60% of itself, and typically moves a centre by 0.1 eV, or by 0.3 for an early metal's d and 0.7 for a metal's p."}, "notes": ["Our DFT code projects the states on free atoms' orbitals, made orthogonal by Löwdin's method, and our own script averages over energy, so counts and shares are approximate.", "A shell's centre is the mean energy of the middle 80% of its filled states, over all its element's atoms, and its marks are the means around their 10% and 90% points. Its count includes its share of the bonds, so a formally empty shell has one too.", "What a shell has below the lowest energy that is counted, as in the 2s bands of N, O and F, is left out, so its count can be short.", "Energies are from the valence-band top, and states are counted down to −12 eV. A shell may have gaps between its marks, so its centre is a mean and needn't be a level. Weight in a distant band can pull a mark far out, and the centre too.", "The shares of the highest filled and the lowest empty state are means over any states that are degenerate with them. Those within 0.3 eV can differ, since a flatter band nearby can outweigh that state.", "The rest of the states lies in shells that aren't named, such as most elements' outer s, or in no orbital, as between the atoms."], "caution": "The crystal's structure or ground state is in some doubt; see the notes after the results.", "values": {"filled_shells": {"C 2p": {"electrons_per_atom": 2.7, "centre_eV": -5.28, "lower_mark_eV": -9.7, "upper_mark_eV": -1.5}, "H 1s": {"electrons_per_atom": 0.7, "centre_eV": -5.76, "lower_mark_eV": -9.7, "upper_mark_eV": -3.7}, "O 2p": {"electrons_per_atom": 4.4, "centre_eV": -4.24, "lower_mark_eV": -8.7, "upper_mark_eV": -1.0}, "N 2p": {"electrons_per_atom": 1.8, "centre_eV": -8.42, "lower_mark_eV": -9.1, "upper_mark_eV": -7.0}}, "shares_within_0.3_eV_of_the_valence_band_top_percent": {"C 2p": 85, "O 2p": 13, "H 1s": 1, "the rest": 1}, "shares_within_0.3_eV_of_the_conduction_band_bottom_percent": {"C 2p": 39, "O 2p": 37, "N 2p": 20, "the rest": 3}, "shares_of_the_highest_filled_state_percent": {"C 2p": 89, "O 2p": 9, "H 1s": 1, "the rest": 1}, "shares_of_the_lowest_empty_state_percent": {"C 2p": 47, "O 2p": 34, "N 2p": 15, "H 1s": 1, "the rest": 3}}, "structure": {"cell": {"a": 8.027, "b": 8.6, "c": 10.47, "alpha": 67.03, "beta": 80.45, "gamma": 75.6}, "sites": [["C", "2i", 0.0074, 0.2939, 0.3325], ["C", "2i", 0.0176, 0.6875, 0.5406], ["C", "2i", 0.0867, 0.6241, 0.792], ["C", "2i", 0.0946, 0.1732, 0.5469], ["C", "2i", 0.1297, 0.7337, 0.8461], ["C", "2i", 0.1492, 0.4461, 0.858], ["C", "2i", 0.1862, 0.0779, 0.4687], ["C", "2i", 0.2336, 0.6707, 0.9559], ["C", "2i", 0.2539, 0.3821, 0.968], ["C", "2i", 0.2966, 0.4942, 0.0168], ["C", "2i", 0.3214, 0.9315, 0.5043], ["C", "2i", 0.371, 0.8616, 0.1832], ["C", "2i", 0.4282, 0.8579, 0.419], ["C", "2i", 0.433, 0.9441, 0.263], ["C", "2i", 0.431, 0.3802, 0.3685], ["C", "2i", 0.4469, 0.3033, 0.5232], ["H", "2i", 0.0826, 0.8712, 0.7981], ["H", "2i", 0.1116, 0.1465, 0.6541], ["H", "2i", 0.1101, 0.5861, 0.5164], ["H", "2i", 0.2392, 0.8432, 0.2219], ["H", "2i", 0.2978, 0.2445, 0.0173], ["H", "2i", 0.266, 0.7604, 0.9923], ["H", "2i", 0.3169, 0.4831, 0.3465], ["H", "2i", 0.3387, 0.8748, 0.615], ["H", "2i", 0.3772, 0.9381, 0.0722], ["H", "2i", 0.3768, 0.4425, 0.1033], ["H", "2i", 0.4518, 0.7331, 0.203], ["H", "2i", 0.4219, 0.2837, 0.3278], ["H", "2i", 0.455, 0.5665, 0.6843], ["O", "2i", 0.0316, 0.6368, 0.2432], ["O", "2i", 0.1308, 0.1512, 0.3373], ["O", "2i", 0.1722, 0.167, 0.8712], ["O", "2i", 0.3555, 0.3735, 0.6002], ["O", "2i", 0.488, 0.077, 0.2073], ["N", "2i", 0.0943, 0.3172, 0.8247]], "relaxed_in": "r²SCAN+rVV10", "starting_structure": "a measured one from the Crystallography Open Database"}, "ground_state": {"method": "r²SCAN+rVV10", "program": "our DFT code", "energy_above_hull_meV_per_atom": 344, "magnetic_order": "none"}, "notes_on_the_results": {"notes": ["The remaining notes are on the crystal's structure and ground state.", "Its volume ends 6% smaller than in the measured structure from which it began. The calculation leaves out thermal and zero-point expansion.", "In our tests on crystals of molecules, so narrow a gap in r²SCAN+rVV10 was typically 25 to 40% narrower than HSE06's, which may itself be too narrow."]}, "run_times": {"this_property": ["Our DFT code, r²SCAN+rVV10 single point with density of states (70 atoms, 48 k-points, 294-point k-mesh for the density of states): 5.5 min on 16 vCPUs (Intel Xeon)."]}}